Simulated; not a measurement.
{"formula": "BiSb3Te6", "space_group": "R3m", "property": "pair of antisites", "of": {"defect": "Bi and Sb on each other's sites", "charge": 0}, "method": {"name": "r²SCAN+rVV10 supercell, relaxed in a fixed cell", "program": "dft", "known_error": "It wasn't checked against measurement; in our tests larger cells changed it by up to 0.52 eV, and may change it by more where the two atoms aren't neighbours or leave their sites."}, "notes": ["Two nearby atoms of unlike elements, from among Bi, Sb and Te, were exchanged in a supercell of 70 atoms that repeats every 11.4 Å, and all atoms were relaxed in the fixed cell.", "Only the neutral defect was calculated, though in a crystal with a gap a charged one may cost less.", "An element's sites are numbered in the order in which the structure lists them.", "The values leave out spin–orbit coupling.", "The remaining notes are on the crystal's structure and ground state.", "The ground state's two gaps alone don't show whether spin–orbit coupling has inverted the bands.", "Without spin–orbit coupling, the gap in r²SCAN+rVV10 of a compound of Pb, Bi or Po can be far wider than the real one, as it is in PbTe and Bi₂Te₃.", "With spin–orbit coupling a gap in r²SCAN+rVV10 is usually too narrow, unless the bands are inverted, so it needn't be nearer the real one than the gap without."], "structure": {"cell": {"a": 4.31, "c": 62.267}, "sites": [["Bi", "3a", 0, 0, 0], ["Sb", "3a", 0, 0, 0.1034], ["Sb", "3a", 0, 0, 0.4999], ["Sb", "3a", 0, 0, 0.6017], ["Te", "3a", 0, 0, 0.1937], ["Te", "3a", 0, 0, 0.2999], ["Te", "3a", 0, 0, 0.4097], ["Te", "3a", 0, 0, 0.6949], ["Te", "3a", 0, 0, 0.8017], ["Te", "3a", 0, 0, 0.9081]], "relaxed_in": "r²SCAN+rVV10", "starting_structure": "a calculated one from the Materials Project"}, "values": {"energy_to_exchange_two_nearby_atoms_eV": -0.03}, "ground_state": {"method": "r²SCAN+rVV10", "program": "dft", "energy_above_hull_meV_per_atom": 0, "magnetic_order": "none"}, "notes_on_the_results": {"notes": ["The cheapest pair is Bi–Sb3 (4.75 Å), whose exchange takes −0.03 eV. Since that is below zero, the crystal is lower with some atoms exchanged than in this order.", "The mean distance to the atoms that were nearest to each site goes from 3.15 to 3.10 Å with Sb on Bi's site (6 Te, which end at 2.96 to 3.24 Å) and from 3.09 to 3.14 Å with Bi on Sb3's site (6 Te).", "The crystal's gap in r²SCAN+rVV10 is 0.39 eV, and the swap leaves no level deep in it, and no free electrons or holes.", "A learned potential (PET-OMat) gave DFT its first guesses, and found no other low minimum by pushing the atoms around this pair, leaving aside any in which it goes back. Also relaxed: Bi–Sb1 (6.44 Å), at the same energy. Further pairs were relaxed only with that potential, which puts Sb3–Te6 (3.00 Å), Sb2–Te1 (3.01 Å), Sb1–Te3 (3.00 Å) and 13 more higher, though it can misrank them."]}, "run_times": {"this_property": ["The learned potential PET-OMat, relaxations of a supercell with an antisite pair (70 atoms, 18 defect positions): 38 s on 16 vCPUs (AMD EPYC).", "r²SCAN+rVV10 relaxation in a fixed cell, 2 runs (70 atoms, 4 k-points): 59 s (4 steps) and 62 s (5 steps) on 16 vCPUs.", "r²SCAN+rVV10 relaxation in a fixed cell (70 atoms, 4 k-points, 6 steps): 6 s on one H100 GPU.", "r²SCAN+rVV10 single point, 3 runs (70 atoms): from 49 s (4 k-points, spin-polarised) to 3.1 min (24 k-points) on 16 vCPUs (AMD EPYC), summing to 4.8 min.", "r²SCAN+rVV10 single point, 3 runs (70 atoms): from 4 s (4 k-points, spin-polarised) to 7 s (24 k-points) on one H100 GPU, summing to 16 s.", "r²SCAN+rVV10 single point, 2 runs (10 atoms): 13 s (28 k-points) and 65 s (168 k-points) on 4 vCPUs (Intel Xeon 6975P-C).", "Together these used 2.1 vCPU-hours and 22 s of an H100.", "Its runs, timed or not, include those on the perfect crystal."]}}